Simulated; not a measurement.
{"formula": "Ta4AlC3", "space_group": "P6_3/mmc", "property": "the optical frequencies, with the atoms that move in each", "method": {"name": "lattice dynamics at Γ, starting from the crystal as relaxed in PBE", "program": "our DFT code", "run_in": "PBE", "as_run": ["Our DFT code calculated the vibrations at Γ by perturbation theory in PBE, for the relaxed crystal."], "in_general": "The harmonic frequencies at the zone centre of the primitive cell are calculated in the ground state's own method and magnetic order, for a metal or an insulator. They leave out the longitudinal shift, anharmonicity and the rest of the zone, so they can't show that a crystal is stable. Against 15 or more crystals' measurements, r²SCAN's and HSE06's highest frequency was typically 2 or 3% off, more if soft. Our DFT code gives the force constants, or VASP the forces on displaced atoms, from which our own scripts take them. The scripts impose the crystal's symmetry and the acoustic sum rule, and find the modes.", "caveats": ["Two forms have this group. This is β, with some Ta in trigonal prisms of C, and α is calculated apart."]}, "notes": ["Our DFT code calculated the vibrations at Γ by perturbation theory in PBE, for the relaxed crystal."], "values": {"lowest_optical_vibration_at_Γ_in_cm⁻¹": 40, "highest_vibration_at_Γ_without_the_longitudinal_shift_in_cm⁻¹": 704}, "structure": {"cell": {"a": 3.103, "c": 24.674}, "sites": [["Ta", "4f", "1/3", "2/3", 0.0547], ["Ta", "4f", "1/3", "2/3", 0.6591], ["Al", "2c", "1/3", "2/3", 0.25], ["C", "2a", 0, 0, 0], ["C", "4e", 0, 0, 0.1102]], "relaxed_in": "PBE", "starting_structure": "a calculated one from the Materials Project"}, "notes_on_the_results": {"notes": ["Optical vibrations at Γ in cm⁻¹, each with the element that has the largest share of its kinetic energy: 40 (×2, 95% Ta), 46 (×2, 92% Ta), 61 (95% Ta), 70 (×2, 97% Ta), 94 (92% Ta), 96 (×2, 95% Ta), 104 (×2, 99% Ta), 125 (×2, 98% Ta), 126 (98% Ta), 128 (×2, 100% Ta), 161 (96% Ta), 177 (99% Ta), 179 (×2, 93% Al), 179 (×2, 93% Al), 200 (99% Ta), 205 (100% Ta), 335 (93% Al), 338 (93% Al), 547 (95% C), 552 (95% C), 552 (×2, 96% C), 552 (×2, 96% C), 618 (×2, 98% C), 618 (×2, 98% C), 629 (×2, 97% C), 630 (×2, 97% C), 640 (98% C), 641 (98% C), 703 (99% C), 704 (99% C).", "Each element's frequency in cm⁻¹, if one of its atoms moved in every primitive cell, all in step, with the other atoms held, as a root mean square over sites and directions: Ta 143, Al 236 and C 604. That leaves out the forces between an atom and its own copies, the nearest 3.1 Å away, so an atom that moved alone could be far faster. The root mean square of all the frequencies at Γ, with the three acoustic ones as zero, is 392 cm⁻¹."]}, "run_times": {"this_calculation": ["Our DFT code, PBE DFPT Γ-point phonons with their ground state (16 atoms, 512 k-points): 2.8 min on 16 vCPUs (Intel Xeon)."]}}